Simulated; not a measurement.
{"formula": "CrZrSnO6", "space_group": "P4_2nm", "property": "electric field gradients and quadrupole couplings", "method": {"name": "r²SCAN+U (U = 1 eV on Cr)", "program": "dft", "known_error": "In our tests on 74 crystals, none a known magnet or with a U, 83 quadrupole couplings lay typically 10% from the measured ones, but small ones can be far off, and in four salts with nearly degenerate d orbitals Fe's Mössbauer splittings were mostly 1.6 to 3 times too large."}, "notes": ["The gradients are for atoms at rest. Vzz is the tensor's principal value of largest size. A coupling is the size of eQVzz/h, for the isotope's tabulated quadrupole moment Q (Stone, IAEA, INDC(NDS)-0833, 2021). A site's number counts its element's sites in the structure's order.", "Spin–orbit coupling is left out, which can move the gradients at and beside Sn. In our tests it moved some heavy elements' by next to nothing, and Bi's in Bi₂Se₃ by over half.", "The gradients are those of the magnetic state, whose order, uneven filling of the orbitals or slight distortion can give a site a gradient or an asymmetry that the structure's symmetry forbids. Where it makes a site's atoms differ, the largest is given. An NQR line leaves out the hyperfine field of that order, which would split it.", "The remaining notes are on the crystal's structure and ground state.", "r²SCAN+U can choose the wrong magnetic order, or give one to a crystal that really has none."], "caution": "Some of these results are doubtful; see the notes after them.", "structure": {"cell": {"a": 4.687, "c": 9.4}, "sites": [["Cr", "2a", 0, 0, 0], ["Zr", "2a", 0, 0, 0.3301], ["Sn", "2a", 0, 0, 0.6668], ["O", "4c", 0.1878, 0.1878, 0.8427], ["O", "4c", 0.1925, 0.1925, 0.1573], ["O", "4c", 0.2126, 0.2126, 0.5017]], "relaxed_in": "r²SCAN+U (U = 1 eV on Cr)", "starting_structure": "a calculated one from the Alexandria database"}, "values": {"sites": {"Cr": {"Vzz_1e21_V_per_m2": -9.09, "asymmetry": 0.39, "isotope": "53Cr", "quadrupole_coupling_size_MHz": 33.0, "highest_NQR_line_MHz": 16.9}, "Zr": {"Vzz_1e21_V_per_m2": 8.19, "asymmetry": 0.17, "isotope": "91Zr", "quadrupole_coupling_size_MHz": 34.8, "highest_NQR_line_MHz": 10.4}, "Sn": {"Vzz_1e21_V_per_m2": 5.75, "asymmetry": 0.08}, "O1": {"Vzz_1e21_V_per_m2": 5.62, "asymmetry": 0.89, "Vzz_axis": "along c", "isotope": "17O", "quadrupole_coupling_size_MHz": 3.48, "highest_NQR_line_MHz": 0.937}, "O2": {"Vzz_1e21_V_per_m2": 7.26, "asymmetry": 0.53, "Vzz_axis": "at 27° to its shortest bond (to Cr)", "isotope": "17O", "quadrupole_coupling_size_MHz": 4.49, "highest_NQR_line_MHz": 1.29}, "O3": {"Vzz_1e21_V_per_m2": 6.49, "asymmetry": 0.18, "Vzz_axis": "at 26° to its shortest bond (to Cr)", "isotope": "17O", "quadrupole_coupling_size_MHz": 4.02, "highest_NQR_line_MHz": 1.2}}}, "ground_state": {"method": "r²SCAN+U", "program": "dft", "energy_above_hull_meV_per_atom": 109, "magnetic_order": "antiferromagnetic"}, "notes_on_the_results": {"notes": ["By Löwdin's projections, O1's p orbital along the axis of Vzz holds 1.60 electrons, and the two across it 1.71 each on average; O2's p orbital along the axis of Vzz holds 1.57 electrons, and the two across it 1.73 each on average; O3's p orbital along the axis of Vzz holds 1.57 electrons, and the two across it 1.70 each on average. These counts move charge from anions to cations, so they compare only between sites with like neighbours, and to about 0.03 electron. In our tests an imbalance of under 0.2 electron followed the gradient poorly.", "Where the asymmetry is near 1, Vzz's sign and axis say little.", "The remaining notes are on the crystal's structure and ground state.", "The electrons with a U may settle in several states, and this is the lowest that a search found in this cell.", "In our tests on oxides of tetravalent or pentavalent Cr, so narrow a gap in r²SCAN with a U was typically a quarter of HSE06's. So it may be several times too narrow, though the only one that we could set against measurement was too wide."]}, "run_times": {"this_property": ["r²SCAN+U single point with electric field gradients (36 atoms, 100 k-points, spin-polarised): 49 s on 16 vCPUs (AMD EPYC).", "r²SCAN+U single point (36 atoms, 100 k-points, spin-polarised): 73 s on 16 vCPUs (AMD EPYC).", "Together these used 33 vCPU-minutes."]}}